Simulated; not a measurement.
{"formula": "C11H11N3O2", "space_group": "P-1", "property": "spin–orbit splittings at the band edges", "method": {"name": "r²SCAN with spin–orbit coupling", "program": "dft", "known_error": "In our tests on 11 semiconductors with no atom heavier than tellurium, r²SCAN's split-off energies were typically 5% under the measured ones (in Carrier and Wei, arXiv:cond-mat/0403409), while its gaps are usually too narrow, and its spin splittings have had only one test against measurement (Sakano et al., arXiv:1205.3005)."}, "notes": ["The bands, and so the gap, were made self-consistent with spin–orbit coupling, with no atom moved.", "The crystal has an inversion, which with time reversal keeps every level twofold, so no band's spins are split.", "Coordinates of k are in the reciprocal axes of the conventional cell."], "caution": "The crystal's structure or ground state is in some doubt; see the notes after the results.", "structure": {"cell": {"a": 6.871, "b": 7.81, "c": 9.827, "alpha": 101.83, "beta": 94.1, "gamma": 102.09}, "sites": [["C", "2i", 0.0099, 0.2838, 0.0656], ["C", "2i", 0.0761, 0.7237, 0.8087], ["C", "2i", 0.0996, 0.8807, 0.7544], ["C", "2i", 0.1311, 0.5741, 0.7341], ["C", "2i", 0.1726, 0.8822, 0.6291], ["C", "2i", 0.2059, 0.5772, 0.6061], ["C", "2i", 0.2286, 0.7318, 0.5456], ["C", "2i", 0.2964, 0.7419, 0.4141], ["C", "2i", 0.3082, 0.89, 0.3557], ["C", "2i", 0.3737, 0.0523, 0.1724], ["C", "2i", 0.4328, 0.7455, 0.1473], ["H", "2i", 0.0614, 1.0005, 0.8125], ["H", "2i", 0.1145, 0.4529, 0.7733], ["H", "2i", 0.1887, 1.0046, 0.5919], ["H", "2i", 0.2673, 1.0118, 0.4076], ["H", "2i", 0.2685, 0.0163, 0.0765], ["H", "2i", 0.3066, 0.6284, 0.1159], ["H", "2i", 0.3332, 0.1578, 0.248], ["H", "2i", 0.3392, 0.6265, 0.3556], ["H", "2i", 0.4456, 0.2892, 0.7942], ["H", "2i", 0.4866, 0.7836, 0.0539], ["H", "2i", 0.4758, 0.8977, 0.8532], ["O", "2i", 0.2268, 0.2851, 0.5992], ["O", "2i", 0.3091, 0.3943, 0.4212], ["N", "2i", 0.0825, 0.2887, 0.963], ["N", "2i", 0.2505, 0.4105, 0.538], ["N", "2i", 0.3709, 0.8965, 0.2315]], "relaxed_in": "r²SCAN+rVV10", "starting_structure": "a measured one from the Crystallography Open Database"}, "values": {"r²SCAN_gap_without_the_coupling_eV": 1.28, "r²SCAN_gap_with_the_coupling_eV": 1.28, "valence_top_at": "Γ", "conduction_bottom_at": "zone-boundary point k = (0, 0.5, −0.5)", "valence_spin_splitting_meV": 0, "valence_spin_splitting_coefficient_α_eV_Å": 0, "conduction_spin_splitting_meV": 0, "conduction_spin_splitting_coefficient_α_eV_Å": 0}, "ground_state": {"method": "r²SCAN+rVV10", "program": "dft", "energy_above_hull_meV_per_atom": 351, "magnetic_order": "none"}, "notes_on_the_results": {"notes": ["Without the coupling, neither edge is a threefold level that lies clear of the other bands, so no split-off energy is given.", "The remaining notes are on the crystal's structure and ground state.", "Its volume ends 7% smaller than in the measured structure from which it began. The calculation leaves out thermal and zero-point expansion.", "In our tests on crystals of molecules, so narrow a gap in r²SCAN+rVV10 was typically 25 to 40% narrower than HSE06's, which may itself be too narrow."]}, "run_times": {"this_property": ["r²SCAN single point, 2 runs (54 atoms): 4 s (24 k-points) and 10 s (96 k-points) on 16 vCPUs (AMD EPYC).", "r²SCAN single point with band energies, 3 runs (54 atoms, 24 k-points): from 9 s (bands at 29 k-points) to 20 s (bands at 107 k-points) on 16 vCPUs (Intel Xeon), summing to 38 s.", "r²SCAN+SOC single point with band energies (54 atoms, 24 k-points, with a search for the band edges over many further k-points): 23 s on 16 vCPUs (Intel Xeon).", "Together these used 20 vCPU-minutes."]}}